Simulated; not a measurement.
{"formula": "Ca2Pt3Ge5", "space_group": "Ibam", "property": "optical response and colour of a metal", "method": {"name": "r²SCAN", "program": "dft", "known_error": "In our tests on 21 metals, its reflectance near 633 nm missed the measured one by 4 percentage points in the median, but by 19 to 28 in copper, TiN and AuAl₂, and in an earlier test by 38 in VN."}, "notes": ["The spectrum is that of independent particles, without local fields or spin–orbit coupling. The free electrons' damping isn't calculated, but taken as 0.1 eV. The transitions between bands are smeared by 0.1 eV, and their lifetimes, which would smooth peaks and dips, are left out.", "A reflectance is a flat surface's at normal incidence, and the colour is that of its mirror reflection in daylight. They and ε are means over polarisations. The film is free-standing and has that mean ε, and the sunlight is AM1.5G. The sphere is far smaller than the wavelength, and a value for a range is a mean over photon energy.", "The lowest plasmon is taken as the first energy at which ε₁ rises through zero with an ε₂ under 2, or under 5 if that zero is sharp. The strongest peak of energy loss can lie far higher. Over 8 eV ε₁ often grazes zero, so the plasmon can be many eV wide, and another zero could have counted. Its energy hasn't been tested against measurement."], "structure": {"cell": {"a": 10.345, "b": 11.84, "c": 6.177}, "sites": [["Ca", "8j", 0.2305, 0.3675, 0], ["Pt", "4a", 0, 0, 0.25], ["Pt", "8j", 0.1121, 0.6383, 0], ["Ge", "4b", 0.5, 0, 0.25], ["Ge", "8g", 0, 0.2275, 0.25], ["Ge", "8j", 0.1561, 0.1034, 0]], "relaxed_in": "r²SCAN", "starting_structure": "a calculated one from the Open Quantum Materials Database"}, "values": {"unscreened_plasma_energy_of_free_electrons_eV": 3.38, "least_unscreened_plasma_energy_over_polarisations_eV": 3.28, "polarisation_of_plasmon_and_onset": "none, as they are those of the mean ε", "lowest_plasmon_eV": 16.03, "interband_onset_eV": null, "reflectance_percent": {"450 nm": 47, "550 nm": 49, "633 nm": 54, "650 nm": 55}, "permittivity_at_633_nm": {"ε1": -2.9, "ε2": 17}, "interband_ε2": {"0.5 eV": 64, "0.75 eV": 41, "1 eV": 35, "1.25 eV": 33, "1.5 eV": 22, "2 eV": 16, "3 eV": 12, "5 eV": 8.3}, "plasmonic_quality_−ε1/ε2_at_633_nm": 0.17, "colour_CIELAB": {"L*": 76, "a*": 2, "b*": 3, "C*": 4}, "sunlight_absorbed_by_an_opaque_piece_percent": 43, "daylight_through_a_10_nm_film_percent": 29, "width_of_hyperbolic_range_eV": 0.0, "absorption_of_a_small_sphere_in_water_um2_per_um3": {"400 to 700 nm": 18, "700 to 1350 nm": 5.5}, "mean_interband_ε2_from_800_to_2500_nm": 36}, "ground_state": {"method": "r²SCAN", "program": "dft", "energy_above_hull_meV_per_atom": 3, "magnetic_order": "none"}, "notes_on_the_results": {"notes": ["The free electrons' plasma energy is 3.38 eV (3.3 along a, 3.4 along b and 3.5 along c). The mean ε₁ first rises through zero at 2.43 eV, but with an ε₂ of 14 that is too damped to count as a plasmon. The lowest zero that is sharp, or has little loss, is the plasmon at 16.03 eV.", "The mean ε₂ of the transitions between bands is already over 1 at 0.3 eV, the lowest energy that is looked at, so no onset is given. A clear window, in which it stays under 1 just above the plasmon, is looked for only where the plasmon lies under 5 eV.", "At 633 nm, depending on the polarisation, it reflects 52% along a, 52% along b and 59% along c, a contrast of 7 points.", "The absorption of a small sphere of it in water has no strong, clear peak between 0.5 and 5 eV, but rises to 57 μm² per μm³ by 5 eV. The sphere's plasmon needs ε₁ near −3.5 and a small ε₂.", "From 2.03 eV to 4.49 eV, ε₁ is negative for one polarisation and positive for another, and that is the widest of several such stretches. But to count as hyperbolic it has to be larger in size than ε₂ in both, and no such range is 0.05 eV wide. Within that stretch it comes nearest at 3.24 eV, where ε is −1.6 + 13i along a, 2.6 + 11i along b and −2.6 + 11i along c."]}, "run_times": {"this_property": ["r²SCAN single point with independent-particle optics (20 atoms, 192 k-points, 305 bands, k·p interpolation between the k-points): 1.8 min on 16 vCPUs (AMD EPYC)."]}}